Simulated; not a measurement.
{"formula": "RhPt3", "space_group": "I4/mmm", "property": "plasma frequency and Fermi velocity", "method": {"name": "r²SCAN", "program": "The DFT code and BoltzTraP2 26.3.1", "known_error": "In our tests on 28 metals, its plasma frequencies missed the measured ones by 13% in the median and were mostly too high, most of all in the magnets Fe and FeSn, at 1.7 and 2.6 times the measured."}, "notes": ["BoltzTraP2 interpolated the bands from 6022 irreducible k-points. The sums over the Fermi surface are at 300 K, without spin–orbit coupling. The plasma frequency is Drude's, unscreened. All electrons are taken to have one mean free path λ, which isn't calculated. Correlations that make electrons heavier are left out.", "These are the figures of the magnetic order that is given, and can change much with that order.", "The remaining notes are on the crystal's structure and ground state.", "The magnetic orders were compared without spin–orbit coupling, which is strong on Rh, and can change which is lowest.", "r²SCAN can give a metal moments that are too large, or that the real one lacks, and can choose the wrong order."], "values": {"plasma_frequency_eV": 7.38, "rms_fermi_velocity_1e5_m_per_s": 4.94, "resistivity_times_mean_free_path_1e-16_ohm_m2": 5.24, "lowest_plasma_frequency_eV": 6.97, "highest_plasma_frequency_eV": 7.58, "resistivity_times_mean_free_path_along_best_axis_1e-16_ohm_m2": 5.01, "resistivity_times_mean_free_path_along_worst_axis_1e-16_ohm_m2": 5.78, "spin_polarisation_of_current_percent": 3}, "structure": {"cell": {"a": 3.906, "c": 7.855}, "sites": [["Rh", "2a", 0, 0, 0], ["Pt", "2b", 0, 0, 0.5], ["Pt", "4d", 0, 0.5, 0.25]], "relaxed_in": "r²SCAN", "starting_structure": "a calculated one from the Materials Project"}, "ground_state": {"method": "r²SCAN", "program": "dft", "energy_above_hull_meV_per_atom": 0, "magnetic_order": "ferromagnetic"}, "notes_on_the_results": {"notes": ["The plasma frequency is 7.58 eV in the ab plane and 6.97 along c, with a root mean square of 7.38.", "The resistivity times λ is 5.01 × 10⁻¹⁶ Ω m² in the ab plane and 5.78 along c, with a harmonic mean of 5.24.", "The mean plasma frequency is 5.29 eV for the majority spin and 5.14 eV for the minority spin, which add in squares. In these sums the two spins have 0.69 and 0.59 states per eV and atom, with root-mean-square velocities of 4.81 and 5.08 × 10⁵ m/s. With one relaxation time, the current's spin polarisation is 3%, in favour of the majority spin."]}, "run_times": {"this_property": ["r²SCAN single point with band energies (4 atoms, 3,456 k-points, bands at 114 k-points, spin-polarised): 19 s on 4 vCPUs (AMD EPYC).", "r²SCAN single point with band energies, 17 runs (4 atoms, 3,456 k-points, spin-polarised): from 11 s (bands at 320 k-points) to 19 s (bands at 680 k-points) on 16 vCPUs (AMD EPYC), summing to 4.0 min.", "BoltzTraP2, band interpolation and Boltzmann transport, 4 runs (4 atoms): from 26 s (14 bands, 114 irreducible k-points) to 55 s (15 bands, 2,041 irreducible k-points) on 4 vCPUs (Intel Xeon), summing to 2.3 min.", "BoltzTraP2, band interpolation and Boltzmann transport (4 atoms, 15 bands, 6,022 irreducible k-points): 2.9 min on 32 vCPUs (AMD EPYC).", "Together these used 2.8 vCPU-hours."]}}